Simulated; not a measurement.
{"formula": "BaMgCdF6", "space_group": "Imma", "property": "spin–orbit splittings at the band edges", "method": {"name": "r²SCAN with spin–orbit coupling", "program": "dft", "known_error": "In our tests on 11 semiconductors with no atom heavier than tellurium, r²SCAN's split-off energies were typically 5% under the measured ones (in Carrier and Wei, arXiv:cond-mat/0403409), while its gaps are usually too narrow, and its spin splittings have had only one test against measurement (Sakano et al., arXiv:1205.3005)."}, "notes": ["The bands, and so the gap, were made self-consistent with spin–orbit coupling, with no atom moved.", "The crystal has an inversion, which with time reversal keeps every level twofold, so no band's spins are split.", "The remaining notes are on the crystal's structure and ground state.", "The gap of a halide in r²SCAN is typically 25 to 35% too narrow, by our tests."], "values": {"r²SCAN_gap_without_the_coupling_eV": 5.23, "r²SCAN_gap_with_the_coupling_eV": 5.23, "valence_top_at": "Γ", "conduction_bottom_at": "Γ", "valence_spin_splitting_meV": 0, "valence_spin_splitting_coefficient_α_eV_Å": 0, "conduction_spin_splitting_meV": 0, "conduction_spin_splitting_coefficient_α_eV_Å": 0}, "structure": {"cell": {"a": 7.053, "b": 7.214, "c": 10.057}, "sites": [["Ba", "4e", 0, 0.25, 0.5849], ["Mg", "4c", 0.25, 0.25, 0.25], ["Cd", "4a", 0, 0, 0], ["F", "4e", 0, 0.25, 0.1651], ["F", "4e", 0, 0.25, 0.8716], ["F", "16j", 0.2024, 0.0584, 0.3833]], "relaxed_in": "r²SCAN", "starting_structure": "a calculated one from the Alexandria database"}, "ground_state": {"method": "r²SCAN", "program": "dft", "energy_above_hull_meV_per_atom": 50, "magnetic_order": "none"}, "notes_on_the_results": {"notes": ["Without the coupling, neither edge is a threefold level that lies clear of the other bands, so no split-off energy is given."]}, "run_times": {"this_property": ["r²SCAN+SOC single point with band energies (18 atoms, 48 k-points, with a search for the band edges over many further k-points): 34 s on 16 vCPUs (Intel Xeon)."]}}